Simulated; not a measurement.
{"formula": "Ba2YMoO6", "space_group": "P-1", "property": "pair of antisites", "of": {"defect": "two of Ba, Mo and Y on each other's sites", "charge": 0}, "method": {"name": "r²SCAN+U (U = 2.7 eV on Mo) supercell, relaxed in a fixed cell", "program": "dft", "known_error": "It wasn't checked against measurement; in our tests larger cells changed it by up to 0.52 eV, and may change it by more where the two atoms aren't neighbours or leave their sites."}, "notes": ["Only the neutral defect was calculated, though in a crystal with a gap a charged one may cost less.", "The remaining notes are on the crystal's structure and ground state.", "The crystal's structure is within 0.1 Å of space group C2/m.", "The gap in r²SCAN+U may be too narrow, but a U on Mo or W can also open a gap in a crystal that is really a metal.", "r²SCAN+U can choose the wrong magnetic order, or give one to a crystal that really has none.", "A U can give moments to a compound with one d electron that really has none, as it does the metal SrVO₃, and VO₂, whose ions really pair.", "With a U, an order of the d orbitals can distort a crystal far more than it really does."], "caution": "Some of these results are doubtful; see the notes after them.", "values": {"energy_to_exchange_two_nearby_atoms_eV": null}, "structure": {"cell": {"a": 5.915, "b": 5.927, "c": 5.932, "alpha": 119.29, "beta": 119.25, "gamma": 91.13}, "sites": [["Ba", "2i", 0.249, 0.7485, 0.4977], ["Y", "1a", 0, 0, 0], ["Mo", "1e", 0.5, 0.5, 0], ["O", "2i", 0.2407, 0.7157, 0.9993], ["O", "2i", 0.2648, 0.2647, 0.5247], ["O", "2i", 0.2897, 0.2469, 0.9955]], "relaxed_in": "r²SCAN+U (U = 2.7 eV on Mo)", "starting_structure": "a calculated one from the Materials Cloud three-dimensional crystals database, as copied in the data set Massive Atomic Diversity"}, "ground_state": {"method": "r²SCAN+U", "program": "dft", "energy_above_hull_meV_per_atom": 0, "magnetic_order": "antiferromagnetic"}, "notes_on_the_results": {"notes": ["Those differ slightly, which adds to the error of any difference between the runs, and can by itself fail a check.", "Its energy isn't settled. One Ba lies 6.9 Å away, about as far as the supercell reaches, yet its bond to one O, which is 4.8 Å from the defect, goes from 2.87 to 3.19 Å. So the distortion may be that of the defect and its copies together, and a lone one's may differ. With both atoms back on their own sites, the supercell doesn't return to the crystal's state, but stays 0.22 eV above it. In a supercell of 80 atoms that repeats every 10.4 Å, the calculation gave 1.33 eV for the exchange of Mo–Y (4.23 Å). Relaxed again without the swap, the supercell stays 0.22 eV above the undistorted crystal, so the swap is set against the undistorted one, with only 0.05 eV taken off for that. The cell's net moment changed by 2.00 μB. A lone swap's energy in this crystal may be very different, so nothing here counts as a value. A learned potential (PET-OMat) gave DFT its first guess.", "The remaining notes are on the crystal's structure and ground state.", "The crystal's relaxation began in space group Fm-3m with 10 atoms in the primitive cell, and didn't keep that symmetry.", "Against the structure on which the magnetic orders were first compared, the lowest one's relaxation strains the crystal by up to 1.5% and shifts atoms by up to 0.20 Å."]}, "run_times": {"this_property": ["The learned potential PET-OMat, relaxations of a supercell with an antisite pair (80 atoms, 14 defect positions): 77 s on 16 vCPUs (AMD EPYC).", "r²SCAN+U relaxation in a fixed cell, 7 runs (80 atoms, 8 k-points, spin-polarised): from 7.5 min (10 steps) to 14 min (13 steps) on 16 vCPUs (Intel Xeon), summing to 78 min.", "r²SCAN+U single point, 15 runs (spin-polarised): from 39 s (40 atoms, 16 k-points) to 32 min (80 atoms, 48 k-points) on 16 vCPUs (Intel Xeon), summing to 1.7 h.", "r²SCAN+U single point (80 atoms, 8 k-points, spin-polarised): 7.2 min on 16 vCPUs (Intel Xeon).", "r²SCAN+U relaxation in a fixed cell, with its SCF unconverged (80 atoms, 8 k-points, spin-polarised): 25 min on 16 vCPUs (Intel Xeon).", "r²SCAN+U relaxation in a fixed cell (80 atoms, 8 k-points, spin-polarised, 13 steps): 1.8 h on 32 vCPUs (Intel Xeon).", "Together these used 113 vCPU-hours.", "Its runs, timed or not, include those on the perfect crystal."]}}